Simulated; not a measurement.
{"formula": "Sc6Sb3AsSe2", "space_group": "C2/m", "property": "Bader charges", "method": {"name": "r²SCAN, with Bader's analysis of the density", "program": "our DFT code", "known_error": "In our tests on over 100 crystals, our DFT code's and VASP's mean charges of an element differed by 0.01 e in the median, and by about 0.3 e at most, in perchlorates, where our DFT code's match a calculation with all the electrons."}, "notes": ["A Bader charge is not an oxidation state: in a salt it's usually smaller, and in an alloy it also counts how the atoms share the space.", "Our own script averages the atoms' charges, and gives any maximum of the density on a bond between two like atoms of a non-metal or metalloid to those atoms.", "Electrons between the atoms, as in an electride, count as an atom's unless the density has a maximum there.", "The values leave out spin–orbit coupling."], "values": {"mean_charges_e": {"Sc": 1.61, "Sb": -1.61, "As": -1.85, "Se": -1.48}, "mean_basin_volumes_Å3": {"Sc": 11.8, "Sb": 36.6, "As": 31.9, "Se": 30.9}}, "structure": {"cell": {"a": 6.929, "b": 12.005, "c": 6.987, "beta": 109.22}, "sites": [["Sc", "4i", 0.2537, 0, 0.7372], ["Sc", "8j", 0.2408, 0.3372, 0.7344], ["Sb", "2a", 0, 0, 0], ["Sb", "4g", 0, 0.3306, 0], ["As", "2d", 0, 0.5, 0.5], ["Se", "4h", 0, 0.1659, 0.5]], "relaxed_in": "r²SCAN", "starting_structure": "a calculated one from the Alexandria database"}, "ground_state": {"method": "r²SCAN", "program": "our DFT code", "energy_above_hull_meV_per_atom": 25, "magnetic_order": "none"}, "run_times": {"this_property": ["Our DFT code, r²SCAN single point with Bader charges (12 atoms, 288 k-points): 19 s on 16 vCPUs (AMD EPYC)."]}}